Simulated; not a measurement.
{"formula": "Cs4KZn3F12", "space_group": "Im-3m", "property": "magnetocrystalline anisotropy and orbital moments", "method": {"name": "r²SCAN with spin–orbit coupling, by second variation with a local stand-in for r²SCAN's exchange–correlation kernel in the spins' response", "program": "dft", "known_error": "On 20 ferromagnetic metals in our tests, given their measured structures and orders, it had the measured easy direction for 15 and the anisotropy constant within a factor of two for 10, but another order can reverse its sign."}, "notes": ["These values belong to the calculated collinear order, which may well not be the real one, and another order would have others.", "The finest k-mesh has 125 points, with 182 empty bands and a smearing of 0.1 eV.", "By its cubic symmetry the crystal has no anisotropy of second order.", "An element's sites are numbered as they come in the structure.", "The remaining notes are on the crystal's structure and ground state.", "Without a U, r²SCAN can turn an insulating oxide or halide with moments into a metal.", "r²SCAN can give a metal moments that are too large, or that the real one lacks, and can choose the wrong order."], "caution": "The crystal's structure or ground state is in some doubt; see the notes after the results.", "values": {"anisotropy_constant_MJ_per_m3": null}, "structure": {"cell": {"a": 8.727}, "sites": [["Cs", "8c", 0.25, 0.25, 0.25], ["K", "2a", 0, 0, 0], ["Zn", "6b", 0, 0.5, 0.5], ["F", "12d", 0.25, 0, 0.5], ["F", "12e", 0.2875, 0, 0]], "relaxed_in": "r²SCAN", "starting_structure": "a calculated one from the Alexandria database"}, "ground_state": {"method": "r²SCAN", "program": "dft", "energy_above_hull_meV_per_atom": 12, "magnetic_order": "ferromagnetic", "kind_of_order_is_decided_in_this_method": false}, "notes_on_the_results": {"notes": ["None of the figures below is given as a value, since it is an oxide or a halide that comes out as a metal, which is often false and then spoils the anisotropy.", "Spin–orbit coupling is added to the collinear state by second variation. In r²SCAN the spin moments within atomic spheres are Zn 0.11, F1 0.06, F2 0.06 μB.", "Orbital moments within atomic spheres, in second variation, with the spins along a, and positive where parallel to the atom's spin: Zn 0.010 μB.", "The remaining notes are on the crystal's structure and ground state.", "The ground state's Fermi level lies about 0.1 eV below a gap of about 5.9 eV, with 1 hole between them for every 20 atoms. A functional without exact exchange, or a high symmetry, can spread out a carrier that the real crystal traps."]}, "run_times": {"this_property": ["r²SCAN single point with force-theorem magnetic anisotropy (20 atoms, 5×5×5 k-mesh, spin-polarised): 42 s on 16 vCPUs (Intel Xeon)."]}}